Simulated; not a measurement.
{"property": "adsorption energy beyond DFT", "adsorbate": "HfCl4", "adsorbate_name": "hafnium tetrachloride", "adsorbate_formula": "Cl4Hf", "surface": "a free monolayer of h-BN", "series": ["Adsorption of compounds of Hf on a free monolayer of h-BN, changing the ligands", "Adsorption of the compounds MCl4 on a free monolayer of h-BN, changing the central atom M", "Adsorption of HfCl4 on layered materials, changing the material"], "definition": "The energy of the slab with one adsorbate, less those of the relaxed clean slab and the free adsorbate, so that a negative one means binding. It has no zero-point, thermal or spin–orbit term.", "slab": "The sheet has the bulk crystal's lattice, and one atom is held so that it can't drift. Its cell has 25 B and 25 N, and one adsorbate on one side, which is 0.74 per nm².", "structures": "A value beyond DFT is from single points on r²SCAN+rVV10's lattice and structures, and not at its own minimum. The structure with the adsorbate is the lowest found in which it stays whole, from poses that learned potentials proposed. No atom of it is within bonding distance of the surface, and it has no ordinary hydrogen bond.", "methods": {"RPA": "Exact exchange and the RPA's correlation on PBEsol's orbitals, with PAW, cutoffs of 570 eV for the orbitals and 200 eV for the response, and the DFT code's own corrections for that cutoff and for the mesh. It takes the whole slab, without spin, in a cell 18 Å high, with the Γ point, and the free adsorbate in a box. rSE adds renormalised single excitations.", "CCSD(T)-corrected": "The slab's value in RPA+rSE, plus CCSD(T)'s less RPA+rSE's on the slab's atoms that lie round the adsorbate, which are cut alike from the clean slab. With H on their 12 cut bonds they make the cluster H12B10N8. CCSD(T) is MP2, extrapolated from triple- and quadruple-zeta sets with half of the counterpoise correction, plus its difference from MP2 in the smaller set, with frozen cores, frozen natural orbitals and a tolerance of 1 meV. The sets are correlation-consistent, with diffuse functions on Cl and N, and core–valence ones on Hf, with a pseudopotential past Ni. The cluster's RPA is extrapolated like its MP2, and its functionals take the larger set.", "the functionals": "Plane-wave PAW DFT, with a dipole correction and Gaussian smearing of 0.01 eV, extrapolated to none. r²SCAN+rVV10 relaxed the slabs at a cutoff of 570 eV with the Γ point. rev-vdW-DF2, RPBE-D3, HSE06-D3 and ωB97M-V are self-consistent single points on those structures, at 510 eV (570 for ωB97M-V). D3 is the dftd3 library's, with zero damping for RPBE and Becke–Johnson damping for HSE06. The free adsorbate is in a box, at Γ. The DFT code's cutoffs are the middle of a smooth edge, and its single points have its search for lower electronic states. The slab's runs have no spin, and that with the adsorbate was tested for a magnetic state."}, "known_errors": {"beyond DFT": "This sort of face and adsorbate is unchecked against measurements. In tests of convergence alone, a finer mesh or a higher response cutoff moved the RPA by 0.01 eV (1%) on average. A larger cluster moved the corrected value by 0.01 eV (1%). It also keeps the difference between RPA+rSE in plane waves and in Gaussians, which was 0.02 eV (2%) on average and 0.09 eV at most.", "the functionals": "Against 9 measured energies of hydrocarbons, N₂ and CO on graphite or graphene, r²SCAN+rVV10 passed our check. It missed them by 0.01 eV on average (3% of their mean), and changes between like cases by 0.02 eV (7%). The other methods' errors in the energies were 6% in rev-vdW-DF2 and 6% in RPBE-D3. None of those adsorbates had Cl or Hf, so this case counts as unchecked. In 76 adsorptions of molecules on silicon and, less often, its oxide and nitride, mostly weak ones, the mean differences from our values corrected to CCSD(T) were 8% (0.05 eV) for r²SCAN+rVV10, 10% for rev-vdW-DF2, 12% for ωB97M-V, 15% for RPBE-D3 and 17% for HSE06-D3. In 70 random cases, two searches that were at least as thorough as this one differed by over 0.05 eV in five (by up to 1.2 eV, or about 50%), and in a sixth only one of them found a minimum with the molecule whole. So a lower structure is missed in a few per cent or more. In 25 cases, 1.3 to 2 times the area moved the energy by 0.02 eV on average (1%), and 0.19 at most. In 27 cases on nine crystalline faces, a slab half as thick again moved it by 0.01 eV on average (1%) and 0.08 at most, but on rutile TiO₂(110) the thickness moved it by up to 0.3 eV (12%)."}, "adsorption_energy_eV": {"CCSD(T)-corrected": -0.39, "RPA+rSE": -0.4, "RPA": -0.34, "r²SCAN+rVV10": -0.41, "rev-vdW-DF2": -0.38, "RPBE-D3": -0.39, "HSE06-D3": -0.52, "ωB97M-V": -0.48}, "agreement": "All the methods agree on the sign.", "by_how_much_each_binds_more_than_that_CCSD(T)_value_percent": {"RPA+rSE": 3, "RPA": -13, "r²SCAN+rVV10": 5, "rev-vdW-DF2": -3, "RPBE-D3": 0, "HSE06-D3": 33, "ωB97M-V": 23}, "parts_of_RPA+rSE_eV": {"without_correlation": 0.33, "RPA_correlation": -0.67, "single_excitations": -0.06}, "the_cluster": {"adsorption_energy_on_it_alone_eV": {"r²SCAN+rVV10": -0.27, "ωB97M-V": -0.31, "Hartree–Fock": 0.26, "MP2": -0.34, "RPA": -0.22, "RPA+rSE": -0.27, "CCSD(T)": -0.27}, "the_slab's_CCSD(T)_value_with_r²SCAN+rVV10_in_place_of_RPA+rSE_eV": -0.41, "whole_counterpoise_correction_of_extrapolated_MP2_eV": 0.007, "largest_T1_diagnostic": 0.014, "structure": {"about": "In Å, with z along the outward normal. The cluster's last 12 H are its caps.", "adsorbate": ["Hf 0.00 0.00 0.00", "Cl -1.83 1.19 -0.72", "Cl 1.95 0.99 -0.72", "Cl 0.00 0.00 2.30", "Cl -0.11 -2.19 -0.71"], "cluster": ["B 1.26 -3.59 -4.05", "B 0.01 -1.43 -4.06", "B -1.24 0.74 -4.06", "B -2.49 2.90 -4.06", "B 2.51 -1.43 -4.06", "B 1.26 0.74 -4.06", "B 3.76 0.74 -4.06", "B -1.24 -3.59 -4.05", "B -2.49 -1.43 -4.07", "B -3.74 0.74 -4.06", "N 1.26 -2.15 -4.06", "N 0.01 0.02 -4.03", "N -1.24 2.18 -4.08", "N 2.51 0.02 -4.07", "N 0.01 -4.31 -4.04", "N -1.24 -2.15 -4.07", "N -2.49 0.02 -4.07", "N -3.74 2.18 -4.05", "H 2.29 -4.19 -4.04", "H -2.49 4.09 -4.05", "H 3.54 -2.02 -4.05", "H 1.26 1.93 -4.07", "H 4.79 0.14 -4.05", "H 3.76 1.93 -4.05", "H -2.27 -4.19 -4.05", "H -3.52 -2.02 -4.06", "H -4.77 0.14 -4.05", "H -0.37 2.69 -4.07", "H 0.01 -5.32 -4.04", "H -4.62 2.69 -4.04"]}}, "run_times": ["r²SCAN+rVV10 and ωB97M-V on capped clusters or the free adsorbate, in a quadruple-zeta basis, in the DFT code (35 atoms): 10 s on one H100.", "r²SCAN+rVV10 and ωB97M-V on capped clusters or the free adsorbate, in a quadruple-zeta basis, in the DFT code (5 atoms): 5 s on 16 vCPUs (AMD EPYC).", "MP2 on capped clusters or the adsorbate, in triple- and quadruple-zeta bases, in the DFT code (35 atoms): 101 s on one H200.", "MP2 on capped clusters or the adsorbate, in triple- and quadruple-zeta bases, in the DFT code (5 atoms): 8 s on 16 vCPUs (AMD EPYC).", "the RPA on PBEsol's orbitals, for capped clusters or the adsorbate, in triple- and quadruple-zeta bases, in the DFT code (35 atoms): 113 s on one H100.", "the RPA on PBEsol's orbitals, for capped clusters or the adsorbate, in triple- and quadruple-zeta bases, in the DFT code (5 atoms): 8 s on 16 vCPUs (AMD EPYC).", "CCSD(T) on capped clusters or the free adsorbate, in a triple-zeta basis, in the DFT code (35 atoms): 31 s on one H200.", "CCSD(T) on capped clusters or the free adsorbate, in a triple-zeta basis, in the DFT code (5 atoms): 14 s on 16 vCPUs (AMD EPYC).", "the RPA on PBEsol's orbitals, in the DFT code (55 atoms): 30 s on one H100.", "the RPA on PBEsol's orbitals, in the DFT code (50 atoms): 23 s on one H200.", "the RPA on PBEsol's orbitals, for the free adsorbate, in the DFT code (5 atoms): 23 s on one H100."]}